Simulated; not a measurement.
{"formula": "CuZn3", "space_group": "P6_3/mmc", "property": "electric field gradients and quadrupole couplings", "method": {"name": "r²SCAN", "program": "dft", "known_error": "In our tests on 74 crystals, 83 quadrupole couplings of various elements lay typically 10% from the measured ones, and within 25% four times in five, though small ones can be far off."}, "caution": "Some of these results are doubtful; see the notes after them.", "structure": {"cell": {"a": 5.34, "c": 4.251}, "sites": [["Cu", "2c", "1/3", "2/3", 0.25], ["Zn", "6h", 0.8307, 0.6614, 0.25]], "relaxed_in": "r²SCAN", "starting_structure": "a calculated one from the Materials Project"}, "values": {"sites": null}, "ground_state": {"method": "r²SCAN", "program": "dft", "energy_above_hull_meV_per_atom": 0, "magnetic_order": "none"}, "notes_on_the_results": {"notes": ["The gradients are for atoms at rest. Vzz is the tensor's principal value of largest size, in 10²¹ V/m², and η its asymmetry. C_Q is the size of eQVzz/h, for ⁶³Cu, which has spin 3/2 and Q = −220 mb (Stone, IAEA, INDC(NDS)-0833, 2021). None is given as a value, since a gradient at Cu didn't settle.", "The gradient at Cu didn't settle, since its Vzz of about −0.01 changes by 0.07 on a coarser mesh of k-points.", "Vzz at other sites: Zn +0.40.", "At another element's site that isn't called unsure, a coarser mesh of k-points may change the gradient by up to a quarter, or by 0.04 × 10²¹ V/m² where it is small."]}, "run_times": {"this_property": ["r²SCAN single point with electric field gradients (8 atoms, 4,275 k-points): 12 s on 16 vCPUs (AMD EPYC).", "r²SCAN single point with electric field gradients (8 atoms, 2,160 k-points): 26 s on 4 vCPUs (AMD EPYC).", "Together these used 4.9 vCPU-minutes."]}}